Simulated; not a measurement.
{"formula": "Mg(HSeO3)2", "space_group": "P2_1/c", "property": "band gap under pressure", "method": {"name": "r²SCAN, from cells of slightly less and more volume with the shape and atoms relaxed, at 0 K", "program": "dft", "known_error": "In our tests of r²SCAN on nine mostly stiff crystals without moments, the gap's dE/d ln V was on average 1.0 eV from the measured one and its dE/dP 7 meV per GPa, though a soft crystal's error per GPa can be many times that."}, "notes": ["The remaining notes are on the crystal's structure and ground state.", "The gap in r²SCAN is typically 20 to 30% too narrow, by our tests."], "structure": {"cell": {"a": 5.575, "b": 5.26, "c": 10.551, "beta": 120.91}, "sites": [["Mg", "2a", 0, 0, 0], ["H", "4e", 0.2965, 0.0394, 0.5273], ["Se", "4e", 0.3226, 0.6825, 0.3349], ["O", "4e", 0.1747, 0.5751, 0.7203], ["O", "4e", 0.2572, 0.7474, 0.4714], ["O", "4e", 0.314, 0.2166, 0.5675]], "relaxed_in": "r²SCAN", "starting_structure": "a measured one from the Crystallography Open Database"}, "values": {"gap_slope_with_pressure_meV_per_GPa": -31.7, "gap_slope_with_log_volume_eV": 1.32, "least_direct_gap_slope_with_log_volume_eV": 1.34, "hydrostatic_bulk_modulus_GPa": 41.6}, "ground_state": {"method": "r²SCAN", "program": "dft", "energy_above_hull_meV_per_atom": 0, "band_gap_eV": 4.89, "magnetic_order": "none"}, "notes_on_the_results": {"notes": ["With 2% less and more volume (steps of 0.02 in ln V), and the shape and atoms relaxed, the pressure changes by +0.86 and −0.80 GPa, which is a bulk modulus of 41.6 GPa. Each 1% of volume changes a by 0.30%, b by 0.47% and c by 0.24%, and the angles too.", "The r²SCAN gap changes by −28 meV when squeezed and by +25 meV when stretched, so dE/d ln V is 1.32 eV and dE/dP is −31.7 meV per GPa.", "The least direct gap changes by −30 meV when squeezed and by +24 meV when stretched, so its dE/d ln V is 1.34 eV and its dE/dP is −32.2 meV per GPa."]}, "run_times": {"this_property": ["r²SCAN relaxation in a fixed cell, 9 runs (22 atoms, 150 k-points): from 14 s (2 steps) to 41 s (7 steps) on 16 vCPUs (AMD EPYC), summing to 3.9 min.", "r²SCAN single point with band energies, 3 runs (22 atoms, 36 k-points, bands at 43 k-points): 7 to 8 s each on 16 vCPUs (AMD EPYC), summing to 23 s.", "Together these used 68 vCPU-minutes."]}}